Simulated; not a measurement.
{"formula": "RbPb2Nb3O10", "space_group": "P4/mmm", "property": "band gap", "method": {"name": "HSE06, without phonons or spin–orbit coupling, but for the values that name the coupling", "program": "dft", "known_error": "In our tests on 25 oxides of early transition metals to which it gave 2 to 4 eV, HSE06 missed the measured gap, mostly an edge of absorption, by 0.4 eV on average, and was usually too wide."}, "notes": ["The change that spin–orbit coupling makes to the gap is from HSE06 made self-consistent with it."], "values": {"band_gap_eV": 2.47, "gap_type": "indirect", "valence_top_at": "R", "conduction_bottom_at": "Γ", "least_direct_gap_eV": 3.44, "least_direct_gap_at": "Γ", "band_gap_with_spin_orbit_eV": 2.47, "least_direct_gap_with_spin_orbit_eV": 3.44}, "measured": ["Measured: band gap 2.6 eV."], "structure": {"cell": {"a": 3.947, "c": 15.285}, "sites": [["Rb", "1a", 0, 0, 0], ["Pb", "2g", 0, 0, 0.353], ["Nb", "1d", 0.5, 0.5, 0.5], ["Nb", "2h", 0.5, 0.5, 0.2124], ["O", "2e", 0, 0.5, 0.5], ["O", "2h", 0.5, 0.5, 0.0973], ["O", "2h", 0.5, 0.5, 0.3706], ["O", "4i", 0, 0.5, 0.2375]], "relaxed_in": "r²SCAN", "starting_structure": "a calculated one, made by putting other elements into a structure from the Materials Project or the Crystallography Open Database and relaxing it with the learned potential PET-OMat"}, "ground_state": {"method": "r²SCAN", "program": "dft", "energy_above_hull_meV_per_atom": 12, "band_gap_eV": 1.82, "band_gap_with_spin_orbit_eV": 1.82, "magnetic_order": "none"}, "run_times": {"this_property": ["HSE06 single point with band energies, 2 runs (16 atoms): 16 s (18 k-points, bands at 1 k-point) and 47 s (36 k-points, bands at 3 k-points) on 16 vCPUs (Intel Xeon).", "HSE06+SOC single point with band energies (16 atoms, 18 k-points, bands at 1 k-point): 53 s on 16 vCPUs (Intel Xeon).", "Together these used 31 vCPU-minutes."]}}